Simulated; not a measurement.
{"formula": "GaCr3N2", "space_group": "Cmcm", "property": "magnetic ground state among collinear orders", "method": {"name": "r²SCAN", "program": "dft", "known_error": "On metals of V to Ni other than oxides and halides in our tests, it told rightly whether a magnet has a net moment or is an antiferromagnet in 82 of 96, made strong magnets' net moments 14% too large on average, and gave moments to 13 of 22 that have no magnetic order. Its competing phases and elements may have used any of our builds. Put on one zero, their energies agreed within 0.13 meV per atom in nine of ten, but about one magnetic run in fifty ended in another state."}, "notes": ["The moments are spins alone, and a site's is that within a sphere whose radius is about 0.4 of its atom's shortest bond.", "A label such as Cr1 counts that element's sites, in the structure's order.", "Plain r²SCAN's moments in the antiferromagnetic metals that we tested were about right where the measured ones are large, but 1 to 2 μB too high where those are about 2 μB or less. Plain r²SCAN also gives moments, small or large, to many metals that have no magnetic order."], "caution": "Some of these results are doubtful; see the notes after them.", "structure": {"cell": {"a": 2.966, "b": 4.883, "c": 17.837}, "sites": [["Ga", "4c", 0, 0.022, 0.25], ["Cr", "4a", 0, 0, 0], ["Cr", "8f", 0, 0.3095, 0.633], ["N", "8f", 0, 0.3426, 0.069]], "relaxed_in": "r²SCAN", "starting_structure": "a calculated one from the Open Quantum Materials Database"}, "values": {"magnetic_order": "antiferromagnetic", "kind_of_order_is_decided_in_this_method": true, "net_moment_μB_per_formula_unit": 0.0, "site_moments_μB": {"Ga": [0.04, -0.04], "Cr1": [2.26, -2.26], "Cr2": [2.27, -2.27], "N": [0.03, -0.03]}, "list_of_orders": [{"order": "the ground state's order (spins opposed in 1/3 of the Cr1–Cr2 pairs at 2.88 Å, all at 4.10 Å and none of the Cr2–Cr2 pairs at 4.13 Å)", "energy_meV_per_magnetic_atom": -141}, {"order": "spins opposed in 2/3 of the Cr1–Cr2 pairs at 2.88 Å, none at 4.10 Å and none of the Cr2–Cr2 pairs at 4.13 Å", "energy_meV_per_magnetic_atom": -137}, {"order": "spins opposed in 1/3 of the Cr1–Cr2 pairs at 2.88 Å, all at 4.10 Å and all of the Cr2–Cr2 pairs at 4.13 Å", "energy_meV_per_magnetic_atom": -82}, {"order": "parallel spins", "energy_meV_per_magnetic_atom": 0}]}, "ground_state": {"method": "r²SCAN", "program": "dft", "energy_above_hull_meV_per_atom": 22}, "notes_on_the_results": {"notes": ["By their coarse meshes of k-points, the list's energies can be several meV off.", "The crystal's relaxation began in space group P6_3/mmc with 12 atoms in the primitive cell, and didn't keep that symmetry.", "Spins are opposed in all of the Cr1–Cr2 pairs at 2.81 Å and in all of the Cr1–Cr1 pairs at 2.86 Å. The pairs that N bridges at over 140° are Cr–N–Cr at 4.09 Å (178°) and 4.12 Å (178°), all opposed.", "This is the lowest state found from 22 collinear starts. The list's distances and energies, per Cr, are from rougher runs with fewer k-points, on the structure relaxed from parallel spins. With the two compared states relaxed and with the full k-points, this state lies 195 meV per Cr below parallel spins. The list leaves out further states, from −71 up."]}}